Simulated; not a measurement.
{"formula": "ErNi10Si2", "space_group": "P4/nmm", "property": "orbital make-up of the electronic states", "method": {"name": "r²SCAN, with Löwdin's projections of the states", "program": "our DFT code", "known_error": "In our tests on 61 crystals, our DFT code and VASP agreed within 0.05 eV on a centre and 1 point on a share nine times in ten, but another choice of orbitals often changes a share by 10 to 60% of itself, and typically moves a centre by 0.1 eV, or by 0.3 for an early metal's d and 0.7 for a metal's p."}, "notes": ["Our DFT code projects the states on free atoms' orbitals, made orthogonal by Löwdin's method, and our own script averages over energy, so counts and shares are approximate.", "A shell's centre is the mean energy of the middle 80% of its filled states, over all its element's atoms, and its marks are the means around their 10% and 90% points. Its count includes its share of the bonds, so a formally empty shell has one too.", "Energies are from the Fermi level, and states are counted down to −12 eV, or −17 for Er 5d and Si 3p. A shell may have gaps between its marks, so its centre is a mean and needn't be a level. Weight in a distant band can pull a mark far out, and the centre too.", "Densities of states are of both spins, and are converged to about 5%, except beside narrow peaks and in dips. Those at the Fermi level are averaged over about 0.1 eV, so beside a steep edge they take in its tail.", "The rest of the states lies in shells that aren't named, such as most elements' outer s, or in no orbital, as between the atoms. Most metals' empty p shells aren't projected on, so their neighbours' counts and shares take in part of that weight.", "The d shell of Er is wide enough to take in part of the neighbours' states, so its weight in the filled states and at the Fermi level can be too high.", "The remaining notes are on the crystal's structure and ground state.", "Er is calculated as trivalent, with its 4f electrons held in the core, so their moment and levels are left out. Its PAW file is pslibrary's, regenerated with an added f projector that was set by agreement with VASP."], "caution": "The crystal's structure or ground state is in some doubt; see the notes after the results.", "values": {"filled_shells": {"Er 5d": {"electrons_per_atom": 2.4, "centre_eV": -3.07, "lower_mark_eV": -6.9, "upper_mark_eV": -0.9}, "Ni 3d": {"electrons_per_atom": 8.9, "centre_eV": -1.96, "lower_mark_eV": -3.8, "upper_mark_eV": -0.5}, "Si 3p": {"electrons_per_atom": 3.1, "centre_eV": -4.84, "lower_mark_eV": -6.8, "upper_mark_eV": -2.1}}, "states_at_the_fermi_level_per_eV_per_atom": 0.76, "mean_states_per_eV_per_atom_in_ranges_from_the_fermi_level": {"−1.5 to 0 eV": 1.92, "−0.3 to 0 eV": 1.15, "0 to 0.3 eV": 0.53, "0 to 1.5 eV": 0.47}, "shares_at_the_fermi_level_percent": {"Ni 3d": 84, "Si 3p": 5, "Er 5d": 2, "the rest": 9}, "states_at_the_fermi_level_per_eV_per_atom_of_its_element": {"Er 5d": 0.21, "Ni 3d": 0.83, "Si 3p": 0.23}}, "structure": {"origin_choice": 2, "cell": {"a": 8.067, "c": 4.627}, "sites": [["Er", "2c", 0.25, 0.25, 0.2207], ["Ni", "4d", 0, 0, 0], ["Ni", "8i", 0.25, 0.0266, 0.7295], ["Ni", "8i", 0.25, 0.6028, 0.2391], ["Si", "4e", 0, 0, 0.5]], "relaxed_in": "r²SCAN", "starting_structure": "a measured one from the Crystallography Open Database"}, "ground_state": {"method": "r²SCAN", "program": "our DFT code", "energy_above_hull_meV_per_atom": 8, "magnetic_order_without_4f_moments": "ferromagnetic", "kind_of_order_is_decided_in_this_method": false}, "notes_on_the_results": {"notes": ["Within 1.5 eV of the Fermi level the density of states, per eV and atom and averaged over about 0.1 eV, is highest (2.61) at −0.95 eV. Within 1.5 eV of the Fermi level it is lowest (0.29) at +1.15 eV.", "The remaining notes are on the crystal's structure and ground state.", "The magnetic order is undecided, since the lowest states are too close to rank with confidence. DFT often gives a metal weak moments, outside its 4f shells, that the real one lacks, so this one's may not be real. In the real crystal, ordered 4f spins can induce such weak moments, and set their order."]}, "run_times": {"this_property": ["Our DFT code, r²SCAN single point with density of states, 4 runs (26 atoms, 896-point k-mesh for the density of states, spin-polarised): from 3.5 min (200 k-points) to 8.4 min (588 k-points) on 16 vCPUs (AMD EPYC), summing to 24 min."]}}